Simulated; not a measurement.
{"formula": "LuAlSi", "space_group": "Cmcm", "property": "Bader charges", "method": {"name": "r²SCAN, with Bader's analysis of the density", "program": "our DFT code", "known_error": "In our tests on over 100 crystals, our DFT code's and VASP's mean charges of an element differed by 0.01 e in the median, and by about 0.3 e at most, in perchlorates, where our DFT code's match a calculation with all the electrons."}, "notes": ["A Bader charge is not an oxidation state: in a salt it's usually smaller, and in an alloy it also counts how the atoms share the space.", "Our own script averages the atoms' charges, and gives any maximum of the density on a bond between two like atoms of a non-metal or metalloid to those atoms.", "Electrons between the atoms, as in an electride, count as an atom's unless the density has a maximum there."], "structure": {"cell": {"a": 3.941, "b": 9.996, "c": 5.586}, "sites": [["Lu", "4c", 0, 0.305, 0.25], ["Al", "4a", 0, 0, 0], ["Si", "4c", 0, 0.6019, 0.25]], "relaxed_in": "r²SCAN", "starting_structure": "a calculated one from the Materials Project"}, "values": {"mean_charges_e": {"Lu": 1.49, "Al": 0.9, "Si": -2.4}, "mean_basin_volumes_Å3": {"Lu": 15.2, "Al": 12.5, "Si": 27.4}}, "ground_state": {"method": "r²SCAN", "program": "our DFT code", "energy_above_hull_meV_per_atom": 0, "magnetic_order": "none"}, "run_times": {"this_property": ["Our DFT code, r²SCAN single point with Bader charges (6 atoms, 800 k-points): 20 s on 4 vCPUs (AMD EPYC)."]}}